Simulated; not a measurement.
{"formula": "BiSBr", "space_group": "Pnma", "property": "electric field gradients and quadrupole couplings", "method": {"name": "r²SCAN+rVV10", "program": "dft", "known_error": "In our tests on 74 crystals, 83 quadrupole couplings of various elements lay typically 10% from the measured ones, and within 25% four times in five, though small ones can be far off."}, "notes": ["The gradients are for atoms at rest. Vzz is the tensor's principal value of largest size. A coupling is the size of eQVzz/h, for the isotope's tabulated quadrupole moment Q (Stone, IAEA, INDC(NDS)-0833, 2021, and for Bi arXiv:2503.19488). The gradients are calculated with harder PAW data than usual, which can change the gradients at elements other than Bi by about a tenth.", "Spin–orbit coupling is left out, which can move the gradients at and beside Bi. In our tests it moved some heavy elements' by next to nothing, and Bi's in Bi₂Se₃ by over half.", "The remaining notes are on the crystal's structure and ground state.", "A crystal with this formula and space group has been made, but this one began from another, predicted structure, and needn't have the same arrangement of atoms.", "Without spin–orbit coupling, the gap in r²SCAN+rVV10 of a compound of Pb, Bi or Po can be far wider than the real one, as it is in PbTe and Bi₂Te₃.", "With spin–orbit coupling a gap in r²SCAN+rVV10 is usually too narrow, so it needn't be nearer the real one than the gap without."], "caution": "Some of these results are doubtful; see the notes after them.", "values": {"sites": {"Bi": {"Vzz_1e21_V_per_m2": -20.9, "asymmetry": 0.77, "Vzz_axis": "at 26° to its shortest bond (to S)", "isotope": "209Bi", "quadrupole_coupling_size_MHz": 213, "highest_NQR_line_MHz": 33.8}, "S": {"Vzz_1e21_V_per_m2": -3.85, "asymmetry": 0.34, "isotope": "33S", "quadrupole_coupling_size_MHz": 6.46, "highest_NQR_line_MHz": 3.29}, "Br": {"Vzz_1e21_V_per_m2": 9.91, "asymmetry": 0.99, "isotope": "79Br", "quadrupole_coupling_size_MHz": 74.0, "highest_NQR_line_MHz": 42.6}}}, "structure": {"cell": {"a": 10.995, "b": 4.104, "c": 7.745}, "sites": [["Bi", "4c", 0.1399, 0.25, 0.0953], ["S", "4c", 0.3996, 0.25, 0.3702], ["Br", "4c", 0.3838, 0.25, 0.8812]], "relaxed_in": "r²SCAN+rVV10", "starting_structure": "a calculated one from the Open Quantum Materials Database"}, "ground_state": {"method": "r²SCAN+rVV10", "program": "dft", "energy_above_hull_meV_per_atom": 16, "magnetic_order": "none"}, "notes_on_the_results": {"notes": ["By Löwdin's projections, Bi's p orbital along the axis of Vzz holds 0.75 electrons, and the two across it 0.69 each on average. These counts move charge from anions to cations, so they compare only between sites with like neighbours, and to about 0.03 electron. In our tests an imbalance of under 0.2 electron followed the gradient poorly.", "Where the asymmetry is near 1, Vzz's sign and axis say little.", "The remaining notes are on the crystal's structure and ground state.", "The crystal's relaxation moved far from the starting structure.", "The crystal lies 16 meV per atom above another structure of this formula, one from the Materials Project in space group Pnma too but with its atoms arranged differently."]}, "run_times": {"this_property": ["r²SCAN+rVV10 single point with electric field gradients (12 atoms, 120 k-points, 800 eV cutoff): 1.8 min on 4 vCPUs (Intel Xeon).", "r²SCAN+rVV10 single point (12 atoms, 120 k-points): 30 s on 4 vCPUs (Intel Xeon).", "Together these used 9.3 vCPU-minutes."]}}